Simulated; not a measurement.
{"formula": "Ni3RhPt4", "space_group": "I4/mmm", "property": "plasma frequency and Fermi velocity", "method": {"name": "r²SCAN", "program": "The DFT code and BoltzTraP2 26.3.1", "known_error": "In our tests on 28 metals, its plasma frequencies missed the measured ones by 13% in the median and were mostly too high, most of all in the magnets Fe and FeSn, at 1.7 and 2.6 times the measured."}, "notes": ["BoltzTraP2 interpolated the bands from 3159 irreducible k-points. The sums over the Fermi surface are at 300 K, without spin–orbit coupling. The plasma frequency is Drude's, unscreened. All electrons are taken to have one mean free path λ, which isn't calculated. Correlations that make electrons heavier are left out.", "These are the figures of the magnetic order that is given, and can change much with that order.", "The remaining notes are on the crystal's structure and ground state.", "r²SCAN can give a metal moments that are too large, or that the real one lacks, and can choose the wrong order."], "structure": {"cell": {"a": 3.824, "c": 14.808}, "sites": [["Ni", "2a", 0, 0, 0], ["Ni", "4e", 0, 0, 0.249], ["Rh", "2b", 0, 0, 0.5], ["Pt", "8g", 0, 0.5, 0.1292]], "relaxed_in": "r²SCAN", "starting_structure": "a calculated one from the Alexandria database"}, "values": {"plasma_frequency_eV": 5.46, "rms_fermi_velocity_1e5_m_per_s": 3.66, "resistivity_times_mean_free_path_1e-16_ohm_m2": 7.19, "lowest_plasma_frequency_eV": 4.93, "highest_plasma_frequency_eV": 5.7, "resistivity_times_mean_free_path_along_best_axis_1e-16_ohm_m2": 6.76, "resistivity_times_mean_free_path_along_worst_axis_1e-16_ohm_m2": 8.23, "spin_polarisation_of_current_percent": -16}, "ground_state": {"method": "r²SCAN", "program": "dft", "energy_above_hull_meV_per_atom": 17, "magnetic_order": "ferromagnetic"}, "notes_on_the_results": {"notes": ["The plasma frequency is 5.70 eV in the ab plane and 4.93 along c, with a root mean square of 5.46.", "The resistivity times λ is 6.76 × 10⁻¹⁶ Ω m² in the ab plane and 8.23 along c, with a harmonic mean of 7.19.", "The mean plasma frequency is 3.53 eV for the majority spin and 4.16 eV for the minority spin, which add in squares. In these sums the two spins have 0.44 and 0.71 states per eV and atom, with root-mean-square velocities of 3.84 and 3.55 × 10⁵ m/s. With one relaxation time, the current's spin polarisation is 16%, in favour of the minority spin."]}, "run_times": {"this_property": ["r²SCAN single point with band energies, 18 runs (8 atoms, 784 k-points, spin-polarised): from 13 s (bands at 451 k-points) to 31 s (bands at 320 k-points) on 16 vCPUs, summing to 7.0 min.", "BoltzTraP2, band interpolation and Boltzmann transport, 5 runs (8 atoms): from 13 s (22 bands, 180 irreducible k-points) to 99 s (22 bands, 3,159 irreducible k-points) on 4 vCPUs (Intel Xeon), summing to 2.9 min.", "Together these used 2.1 vCPU-hours."]}}